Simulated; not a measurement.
{"formula": "Hf2Al", "space_group": "I4/mcm", "property": "phonon-limited electrical resistivity", "method": {"name": "Harmonic phonons and their coupling to the electrons by linear response in PBEsol, with spin–orbit coupling, and then the Boltzmann equation, whose result our own script scales to the converged plasma energy", "program": "dft", "known_error": "In our tests on 16 heavy metals it gave 0.6 to 1.3 times the measured resistivities, and typically 0.85 times."}, "notes": ["The mesh of phonons stands for a supercell 16 Å wide. The electrons' smearing of 0.4 eV, with which the phonons were calculated, can hide a weak charge-density wave. For the sums over the Fermi surface, the phonons and their coupling were interpolated onto a much denser mesh.", "The resistivity that is given without an axis is the inverse of the conductivity's mean over directions, the mean free path is a mean too, and the plasma energy a root mean square.", "In our tests on 19 superconductors, which were without spin–orbit coupling, λ in PBEsol missed the value inferred from experiment by a factor of 1.4 on average.", "It's in PBEsol since we don't run r²SCAN's linear response with spin–orbit coupling."], "caution": "Some of these results are doubtful; see the notes after them.", "structure": {"cell": {"a": 6.815, "c": 5.232}, "sites": [["Hf", "8h", 0.1513, 0.6513, 0], ["Al", "4a", 0, 0, 0.25]], "relaxed_in": "r²SCAN", "starting_structure": "a calculated one from the Materials Project"}, "values": {"resistivity_300K_microohm_cm": 54, "resistivity_by_axis_300K_microohm_cm": {"a": 70, "c": 36}, "resistivity_rise_300K_percent_per_K": 0.35, "resistivity_77K_microohm_cm": 10, "resistivity_of_8nm_wire_along_best_of_three_axes_300K_microohm_cm": 44, "current_weighted_mean_free_path_300K_nm": 2.8, "drude_lifetime_300K_fs": 7.3, "electronic_thermal_conductivity_by_wiedemann_franz_300K_W_per_m_K": 14, "plasma_energy_eV": 3.5, "plasma_energy_by_axis_eV": {"a": 3.0, "c": 4.4}, "root_mean_square_fermi_speed_1e6_m_per_s": 0.32, "states_of_both_spins_at_fermi_level_per_eV_per_atom": 0.91, "electron_phonon_coupling_lambda": 0.55, "transport_electron_phonon_coupling": 0.58, "phonon_energy_below_which_half_of_the_transport_coupling_lies_meV": 10, "phonon_energy_below_which_half_of_the_resistivity_at_77K_lies_meV": 9.7}, "ground_state": {"method": "r²SCAN", "program": "dft", "energy_above_hull_meV_per_atom": 37, "magnetic_order": "none"}, "notes_on_the_results": {"notes": ["The values aren't for the structure given, but for the one to which it relaxes again in PBEsol without spin–orbit coupling, where its volume is 2.3% smaller.", "In μΩ cm, the resistivity is 1207 times the transport coupling, λ_tr, over the square of the plasma energy in eV, times 0.97 for how fully 300 K excites the phonons, and times 0.98 for the rest: the current favours the states that scatter least, and the bands change within kT of the Fermi level. The rise with temperature and the value at 77 K are by Ziman's formula, which at 77 K lay 10 to 80% above the full Boltzmann equation in our tests.", "The mean free path is so short that a real crystal's resistivity would begin to saturate, below the value given. The wire is a square one along c, the best of three directions at right angles, whose walls scatter every electron diffusely. Wires in other directions may differ: in our two tests on cubic metals, they gave up to 7% more in NiAl, and about twice as much in ReO₃.", "The mean free path isn't scaled to the converged plasma energy, and its convergence with the mesh for the Fermi surface wasn't checked. With an eighth of the points on the mesh for the Fermi surface, the resistivity comes out within 1%, and the wire's differs by under 1%. The full mesh's density of states is within 3% of the converged one. The phonons' own mesh wasn't refined. The phonons were calculated directly at none of the wavevectors that would double the primitive cell, so an instability there could be missed."]}, "run_times": {"this_property": ["PBEsol single point, 2 runs (6 atoms): 4 s (96 k-points) and 8 s (720 k-points) on 4 vCPUs (AMD EPYC).", "PBEsol relaxation (6 atoms, 7×7×7 k-mesh, 5 steps): 11 s on 4 vCPUs (AMD EPYC).", "PBEsol+SOC DFPT electron–phonon coupling with its ground state, Boltzmann resistivity and Eliashberg equations (6 atoms, 6×6×6 k-mesh, 3×3×3 q-mesh, 16×16×16 fine k- and q-mesh): 21 min on 60 vCPUs (Intel Xeon).", "Together these used 21 vCPU-hours."]}}